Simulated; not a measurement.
{"formula": "Ba3Mg9Zn2", "space_group": "Immm", "property": "optical response and colour of a metal", "method": {"name": "r²SCAN", "program": "dft", "known_error": "In our tests on 21 metals, its reflectance near 633 nm missed the measured one by 4 percentage points in the median, but by 19 to 28 in copper, TiN and AuAl₂, and in an earlier test by 38 in VN."}, "notes": ["The spectrum is that of independent particles, without local fields or spin–orbit coupling. The free electrons' damping isn't calculated, but taken as 0.1 eV. The transitions between bands are smeared by 0.1 eV, and their lifetimes, which would smooth peaks and dips, are left out.", "A reflectance is a flat surface's at normal incidence, and the colour is that of its mirror reflection in daylight. They and ε are means over polarisations. The film is free-standing and has that mean ε, and the sunlight is AM1.5G. The sphere is far smaller than the wavelength, and a value for a range is a mean over photon energy.", "The lowest plasmon is taken as the first energy at which ε₁ rises through zero with an ε₂ under 2, or under 5 if that zero is sharp. The strongest peak of energy loss can lie far higher. Over 8 eV ε₁ often grazes zero, so the plasmon can be many eV wide, and another zero could have counted. Its energy hasn't been tested against measurement."], "structure": {"cell": {"a": 4.973, "b": 11.652, "c": 14.481}, "sites": [["Ba", "2a", 0, 0, 0], ["Ba", "4i", 0, 0, 0.3116], ["Mg", "2d", 0.5, 0, 0.5], ["Mg", "8l", 0, 0.2837, 0.106], ["Mg", "8l", 0, 0.3381, 0.3238], ["Zn", "4h", 0, 0.2248, 0.5]], "relaxed_in": "r²SCAN", "starting_structure": "a calculated one from the Alexandria database"}, "values": {"unscreened_plasma_energy_of_free_electrons_eV": 3.14, "least_unscreened_plasma_energy_over_polarisations_eV": 2.98, "polarisation_of_plasmon_and_onset": "along a", "lowest_plasmon_eV": 9.32, "interband_onset_eV": null, "reflectance_percent": {"450 nm": 63, "550 nm": 63, "633 nm": 67, "650 nm": 68}, "permittivity_at_633_nm": {"ε1": -11, "ε2": 13}, "interband_ε2": {"0.5 eV": 88, "0.75 eV": 63, "1 eV": 39, "1.25 eV": 26, "1.5 eV": 21, "2 eV": 12, "3 eV": 6.3, "5 eV": 2.1}, "plasmonic_quality_−ε1/ε2_at_633_nm": 0.87, "colour_CIELAB": {"L*": 84, "a*": 2, "b*": 0, "C*": 3}, "sunlight_absorbed_by_an_opaque_piece_percent": 31, "daylight_through_a_10_nm_film_percent": 33, "width_of_hyperbolic_range_eV": 0.0, "absorption_of_a_small_sphere_in_water_um2_per_um3": {"400 to 700 nm": 23, "700 to 1350 nm": 5.1}, "mean_interband_ε2_from_800_to_2500_nm": 45}, "ground_state": {"method": "r²SCAN", "program": "dft", "energy_above_hull_meV_per_atom": 92, "magnetic_order": "none"}, "notes_on_the_results": {"notes": ["The free electrons' plasma energy is 3.14 eV (3.4 along a, 3.0 along b and 3.0 along c). The plasmon is given for light polarised along a, where the crystal conducts best. With the transitions between bands, the lowest plasmon lies at 9.32 eV, where that polarisation's ε₁ rises through zero and ε₂, with the free electrons' part, is 0.23.", "For light polarised along a, the ε₂ of the transitions between bands is already over 1 at 0.3 eV, the lowest energy that is looked at, so no onset is given. A clear window, in which it stays under 1 just above the plasmon, is looked for only where the plasmon lies under 5 eV.", "At 633 nm, by axis, ε is −14 + 14i along a, −6.1 + 12i along b and −14 + 13i along c. Depending on the polarisation, it reflects 71% along a, 58% along b and 73% along c, a contrast of 14 points by the unrounded values.", "The absorption of a small sphere of it in water has no strong, clear peak between 0.5 and 5 eV, but rises to 231 μm² per μm³ by 5 eV. The sphere's plasmon needs ε₁ near −3.5 and a small ε₂."]}, "run_times": {"this_property": ["r²SCAN single point with independent-particle optics (14 atoms, 135 k-points, 202 bands, k·p interpolation between the k-points): 3.8 min on 4 vCPUs (Intel Xeon)."]}}